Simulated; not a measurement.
{"formula": "Mg2FeGe2", "space_group": "C2/m", "property": "electric field gradients and quadrupole couplings", "method": {"name": "r²SCAN", "program": "dft", "known_error": "In our tests on 74 crystals, none a known magnet or with a U, 83 quadrupole couplings lay typically 10% from the measured ones, but small ones can be far off, and in four salts with nearly degenerate d orbitals Fe's Mössbauer splittings were mostly 1.6 to 3 times too large."}, "notes": ["The gradients are for atoms at rest. Vzz is the tensor's principal value of largest size. A coupling is the size of eQVzz/h, for the isotope's tabulated quadrupole moment Q (Stone, IAEA, INDC(NDS)-0833, 2021). A site's number counts its element's sites in the structure's order.", "The gradients are those of the magnetic state, whose order, uneven filling of the orbitals or slight distortion can give a site a gradient or an asymmetry that the structure's symmetry forbids. Where it makes a site's atoms differ, the largest is given. An NQR line leaves out the hyperfine field of that order, which would split it.", "The remaining notes are on the crystal's structure and ground state.", "r²SCAN puts the magnetic metals Cr, Fe and Co too low in energy beside many of their compounds, so one that has been made can seem unstable, most of all where that element is among its competing phases.", "r²SCAN can give a metal moments that are too large, or that the real one lacks, and can choose the wrong order."], "caution": "Some of these results are doubtful; see the notes after them.", "values": {"sites": {"Mg1": {"Vzz_1e21_V_per_m2": -0.59, "asymmetry": 0.75, "Vzz_axis": "at 66° to its shortest bond (to Ge)", "isotope": "25Mg", "quadrupole_coupling_size_MHz": 2.84, "highest_NQR_line_MHz": 0.785}, "Mg2": {"Vzz_1e21_V_per_m2": -0.57, "asymmetry": 0.88, "Vzz_axis": "towards a neighbouring Ge", "isotope": "25Mg", "quadrupole_coupling_size_MHz": 2.75, "highest_NQR_line_MHz": 0.741}, "Fe": {"Vzz_1e21_V_per_m2": -3.13, "asymmetry": 0.68}, "Ge1": {"Vzz_1e21_V_per_m2": -9.39, "asymmetry": 0.8, "isotope": "73Ge", "quadrupole_coupling_size_MHz": 44.5, "highest_NQR_line_MHz": 7.02}, "Ge2": {"Vzz_1e21_V_per_m2": 9.3, "asymmetry": 0.79, "isotope": "73Ge", "quadrupole_coupling_size_MHz": 44.1, "highest_NQR_line_MHz": 6.96}}}, "structure": {"cell": {"a": 9.952, "b": 4.158, "c": 9.634, "beta": 118.61}, "sites": [["Mg", "4i", 0.0001, 0, 0.171], ["Mg", "4i", 0.1861, 0, 0.6015], ["Fe", "4i", 0.2784, 0, 0.1354], ["Ge", "4i", 0.3499, 0, 0.9271], ["Ge", "4i", 0.4795, 0, 0.6224]], "relaxed_in": "r²SCAN", "starting_structure": "a calculated one from the Alexandria database"}, "ground_state": {"method": "r²SCAN", "program": "dft", "energy_above_hull_meV_per_atom": 125, "magnetic_order": "antiferromagnetic"}, "notes_on_the_results": {"notes": ["At Fe, Ge1 and Ge2, a coarser mesh of k-points may change the gradient by up to a quarter, or by 0.04 × 10²¹ V/m² where it is small.", "Where the asymmetry is near 1, Vzz's sign and axis say little.", "The remaining notes are on the crystal's structure and ground state.", "In its magnetic order, a distortion strains the crystal by up to 0.5% and shifts atoms by up to 0.03 Å, which is averaged out in the structure that is given."]}, "run_times": {"this_property": ["r²SCAN single point with electric field gradients, 2 runs (20 atoms, spin-polarised): 2.9 min (270 k-points) and 7.2 min (576 k-points) on 16 vCPUs."]}}